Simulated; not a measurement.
{"formula": "ZnSbO2Br", "space_group": "P2_1/m", "property": "Bader charges", "method": {"name": "r²SCAN+rVV10, with Bader's analysis of the density", "program": "our DFT code", "known_error": "In our tests on over 100 crystals, our DFT code's and VASP's mean charges of an element differed by 0.01 e in the median, and by about 0.3 e at most, in perchlorates, where our DFT code's match a calculation with all the electrons."}, "notes": ["A Bader charge is not an oxidation state: in a salt it's usually smaller, and in an alloy it also counts how the atoms share the space.", "Our own script averages the atoms' charges, and gives any maximum of the density on a bond between two like atoms of a non-metal or metalloid to those atoms.", "The values leave out spin–orbit coupling.", "The remaining notes are on the crystal's structure and ground state.", "The gap in r²SCAN+rVV10 is typically 20 to 30% too narrow, by our tests."], "values": {"mean_charges_e": {"Zn": 1.26, "Sb": 1.94, "O": -1.3, "Br": -0.61}, "mean_basin_volumes_Å3": {"Zn": 11.1, "Sb": 19.4, "O": 13.5, "Br": 35.7}}, "structure": {"cell": {"a": 6.643, "b": 4.024, "c": 6.978, "beta": 91.06}, "sites": [["Zn", "2e", 0.1046, 0.25, 0.1276], ["Sb", "2e", 0.1757, 0.25, 0.62], ["O", "2e", 0.006, 0.25, 0.8559], ["O", "2e", 0.9532, 0.25, 0.399], ["Br", "2e", 0.4482, 0.25, 0.2175]], "relaxed_in": "r²SCAN+rVV10", "starting_structure": "a calculated one from the Alexandria database"}, "ground_state": {"method": "r²SCAN+rVV10", "program": "our DFT code", "energy_above_hull_meV_per_atom": 32, "magnetic_order": "none"}, "run_times": {"this_property": ["Our DFT code, r²SCAN+rVV10 single point with Bader charges (10 atoms, 216 k-points): 13 s on 16 vCPUs (Intel Xeon)."]}}